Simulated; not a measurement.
{"step": "Ti(N(CH3)2)2Cl2* → Ti(CH3NCH2)(N(CH3)2)Cl2* + H*", "covered_by": "Si*, 12 in the cell, or 8.8 a nm²", "face": "C54-TiSi₂(111)", "about": "Part of a network of reactions for the thermal atomic layer deposition of TiSi2 on itself. The slab was cut from the crystal at rev-vdW-DF2's lattice (a = 4.805, b = 8.267, c = 8.541 Å), and is 6.9 Å thick, with its lowest 42% of atoms held and Si outermost. In rev-vdW-DF2 it had the lowest surface energy of 26 endings of 9 low-index faces that aren't polar, each in its smallest cell, at chemical potentials midway between those of the film's equilibria with its two neighbouring solids. In rev-vdW-DF2's tests of this slab with Cl, CO and an adatom, a finer k-mesh than the energies' moved an energy of adsorption by up to 0.01 eV (1.1%), a wider cell (where the site was the same) by 0.006 eV (0.5%), and more held layers by 0.04 eV (3.5%), where the percentages are of those energies' mean size. The film is taken to be this form of the crystal, though it may grow in another, or be amorphous.", "method": "Plane-wave PAW DFT in our DFT code. rev-vdW-DF2 made the structures and vibrations, from starts that learned potentials proposed, and r²SCAN+rVV10, optB88-vdW and RPBE are single points on those structures. optB88-vdW is close kin to rev-vdW-DF2, so their agreement shows little. RPBE has no dispersion, so it binds large fragments too weakly, to the slab and to each other. A star marks what is adsorbed. Energies are electronic, with no zero-point energy unless they say so. PET-MAD ran with D3 dispersion. The slab is Ti24Si48, with its lowest 30 atoms held, in a cell of 1.36 nm² by 27.5 Å, with a dipole correction. Its k-mesh is 2×2 shifted for structures and 3×3 for energies, which are extrapolated from a Gaussian smearing of 0.2 eV. Each energy had a search for lower electronic states. rev-vdW-DF2's also tested for a magnet, and the other methods have spin only where it found one. In a bond or a structure the slab's atoms are marked (s) and the layer's (l), and z is from the slab's highest atom under the layer alone. Atoms count as bonded within 1.22 times the sum of their covalent radii plus 0.1 Å, and hollows of different stacking aren't told apart. Wavenumbers are with the slab held still, so by the reduced mass the stretch of a bond to one of its atoms is too low, by up to about half where that atom is much the lighter. The layer is held still too, so the stretch of a heavy atom's bond to one of its light atoms can be several times too low. The layer serves as the surface. Its atoms stay near their places in the lowest arrangement found in which all touch the slab, and none of the slab's moves by over about 1.8 Å. Each energy is taken against that layer alone. Whatever the equation names is added to the whole layer. Whether such a layer would form, or last at a process's temperature, isn't tested here. Each reactant and product is at its lowest found, in a cell of its own with the whole layer. But Ti(N(CH3)2)2Cl2* was sought by landing the free molecule, so a lower form may lie behind a barrier. A path may pass through such a form, and the values still count from the given one.", "the_layer_alone_in_rev-vdW-DF2": {"copies_by_their_bonds": {"Si to 4 Si and 2 Ti": 6, "Si to 2 Si and 1 Ti": 6}, "contacts_of_bonding_length_between_copies": {"Si–Si": 12}, "it_rebuilds_the_face": "It moves atoms of the slab by up to about 1.2 Å."}, "search": "The learned potential PET-MAD began 18 scans and 40 guesses with the bonds half made, and refined the lowest. DFT tried 3 of its lowest paths, and a lower one may exist. Moves between sites are taken to be faster than the step.", "known_errors": ["Against 15 barriers of small molecules on Ru, Rh, Ir and NiAl, derived from measurements (three are those of functionals that match molecular beams, one of them RPBE), the mean absolute error was 0.41 eV (46% of the mean size) in rev-vdW-DF2, 0.50 (55%) in r²SCAN+rVV10, 0.35 (39%) in optB88-vdW and 0.16 (18%) in RPBE. On average rev-vdW-DF2 put the 7 from the gas 0.56 eV (77%) too low, the 5 splittings on the surface 0.29 eV (31%) too low and the 3 recombinations 0.28 eV (22%) too high. In rev-vdW-DF2, 29 differences between them of over 0.2 eV (0.87 on average) were 58% off, and 86% had the right sign. So rev-vdW-DF2 missed our pass mark (0.2 eV and 25%, with differences under 50% off and 85% right in sign). RPBE met it. Trends between faces are barely tested. No measured case had a halogen, a precursor or a large ligand, or was on Mo or a silicide.", "In all 26 whole reactions that were checked against tabulated enthalpies (of metal halides, carbonyls and RuO₄), all four methods put the way from the gaseous precursor to the film too far uphill, by a mean 1.6 to 1.9 eV a molecule (47% to 57% of the mean size). Their spread doesn't show this error, and how it's shared among the steps is unknown.", "That check is of clean faces. Among spectators only two values were checked, water's binding among O on Ru and CO's barrier to burning among O on Rh (with 0.44 of a layer, against the measured 0.5), and the mean absolute error was 0.18 eV (20% of the mean size) in rev-vdW-DF2, 0.33 (37%) in r²SCAN+rVV10, 0.18 (21%) in optB88-vdW and 0.27 (30%) in RPBE. These are too few for a pass.", "A lower arrangement may exist. A fragment that is no step's reactant has seldom had such a start.", "Of 161 random states and tops on covered faces, a search twice as long from another seed found one lower by over 0.1 eV for 29 (18%), by 1.12 eV at most, and only a higher one for 25. It found one for 1 of the 2 that had none.", "In 14 random cases with no spin in the narrower cells, VASP's r²SCAN+rVV10 gave the saddles' heights over their two ends within 0.008 eV of this program's on average (1.0% of their mean size), and 0.04 eV at worst."], "outcome": "The top is a saddle that was converged on DFT's forces, with a negative curvature along its mode. DFT relaxations from its two sides gave the structures before and after it. Those could stop at 0.05 eV/Å, so either may be a shelf and no true minimum.", "top_above_the_reactants_eV": {"covered": {"rev-vdW-DF2": 0.97, "r²SCAN+rVV10": 1.07, "optB88-vdW": 0.94, "RPBE": 0.72, "range": "0.35 eV, 38% of their mean size (0.13 eV without RPBE)"}, "clean": {"rev-vdW-DF2": 1.23, "r²SCAN+rVV10": 1.31, "optB88-vdW": 1.37, "RPBE": 1.34}}, "top_above_the_free_molecule_eV": {"covered": {"rev-vdW-DF2": 0.1, "r²SCAN+rVV10": 0.07, "optB88-vdW": -0.03, "RPBE": 1.55, "range": "1.58 eV, 361% of their mean size (0.13 eV without RPBE)", "signs": "too near zero to tell"}, "clean": {"rev-vdW-DF2": -0.5, "r²SCAN+rVV10": -0.54, "optB88-vdW": -0.46, "RPBE": 1.51}}, "rise_of_the_top_from_the_clean_face_eV": {"rev-vdW-DF2": 0.61, "r²SCAN+rVV10": 0.61, "optB88-vdW": 0.43, "RPBE": 0.04, "range": "0.57 eV, 135% of their mean size (0.18 eV without RPBE)", "signs": "agree"}, "rates": {"about": "By transition-state theory, at kT/h over the highest in free energy of the top and the two sides, with no tunnelling, diffusion or count of equivalent paths. Where two fragments meet, a constant is per site, and is to be multiplied by both coverages. The adsorbate's atoms vibrate harmonically on a rigid slab, with imaginary modes and those under 50 cm⁻¹ raised to that, which understates the entropy of what is loosely bound. They leave out the layer's own vibrations and the entropy of its arrangements. The products apart have no energy here, so no rise to them is counted.", "°C": [200, 300, 400], "forward": {"rev-vdW-DF2_zero_point_change_to_the_top_eV": -0.19, "rev-vdW-DF2_prefactor_over_the_top_at_300_°C_per_s": "1.9e+13", "log10_rate_constant_per_s": {"rev-vdW-DF2": [5.0, 6.5, 7.6], "r²SCAN+rVV10": [3.8, 5.5, 6.8], "optB88-vdW": [5.3, 6.7, 7.8], "RPBE": [7.6, 8.7, 9.4], "range": [3.8, 3.2, 2.6], "range_without_RPBE": [1.5, 1.2, 1.0]}}, "from_the_gas": {"about": "Of an ideal gas that is trapped at every collision, and then either leaves or takes this step, on 15 sites a nm².", "collisions_per_site_and_s_at_10_Pa": [5600.0, 5100.0, 4700.0], "log10_chance_per_collision": {"rev-vdW-DF2": [-6.0, -5.8, -5.7], "r²SCAN+rVV10": [-5.6, -5.6, -5.5], "optB88-vdW": [-4.6, -4.7, -4.7], "RPBE": [-21.4, -18.5, -16.5], "range": [16.8, 13.8, 11.8], "range_without_RPBE": [1.4, 1.1, 1.0]}}}, "in_rev-vdW-DF2": {"apart": {"Ti(N(CH3)2)2Cl2*": "N to 1 Si", "H*": "H to 1 Si"}, "along_the_path": {"before": {"eV_against_the_top_on_the_structures_mesh": -0.87, "parting_C2–H4_Å": 1.11, "bonded": "no bond to the slab"}, "top": {"eV_against_the_top_on_the_structures_mesh": 0.0, "parting_C2–H4_Å": 1.65, "bonded": "Ti to 1 Si; H to 1 Si"}, "after": {"eV_against_the_top_on_the_structures_mesh": -0.34, "parting_C2–H4_Å": 2.87, "bonded": "Ti to 1 Si; H to 1 Si"}}, "at_the_top": {"bonds_to_the_slab_Å": {"Ti1–Si(l)": [2.79], "H4–Si(l)": [1.61]}, "own_bonds_Å": {"Ti1–N6": 2.07, "C2–N6": 1.32, "N6–C7": 1.47, "Ti1–N15": 1.86, "C11–N15": 1.46, "N15–C16": 1.45, "Ti1–Cl20": 2.26, "Ti1–Cl21": 2.28}, "bader_charge_e": -0.17, "bader_charges_e": {"Ti1": 1.87, "C2": 0.54, "N6": -1.18, "C7": 0.29, "C11": 0.32, "N15": -1.08, "C16": 0.32, "Cl20": -0.59, "Cl21": -0.59}, "work_function_eV": {"the_layer_alone": 5.03, "with_it": 4.73}, "wavenumbers_cm-1": "488i 24 38 44 63 73 77 96 104 110 119 129 136 145 154 185 211 222 248 310 330 341 382 397 449 525 554 592 781 908 933 942 1032 1042 1059 1088 1093 1127 1219 1237 1288 1377 1380 1401 1410 1413 1424 1427 1434 1440 1448 1555 2873 2889 2903 2927 2942 2971 2977 2993 3012 3026 3093", "structure_Å": "Ti1 0.00 0.00 3.91; C2 -1.98 2.41 3.80; H3 -2.92 2.72 4.27; H4 -2.59 3.13 2.44; H5 -1.14 3.11 3.84; N6 -1.72 1.13 3.66; C7 -2.86 0.21 3.75; H8 -3.38 0.33 4.71; H9 -3.56 0.39 2.92; H10 -2.53 -0.84 3.67; C11 1.57 2.25 4.72; H12 0.56 2.49 5.09; H13 1.92 3.07 4.07; H14 2.24 2.18 5.60; N15 1.57 0.99 3.99; C16 2.91 0.55 3.60; H17 2.87 -0.43 3.11; H18 3.56 0.48 4.49; H19 3.36 1.27 2.90; Cl20 0.40 -2.18 3.47; Cl21 -0.54 -0.19 6.11; Si(l) -0.01 -0.04 1.11; Si(l) -3.03 3.68 0.99"}}, "notes": ["Ti(N(CH3)2)2Cl2* is bound differently on the clean face (Ti to 2 Si and 1 Ti; N to 1 Si (×2)), so the two faces' values are of unlike states.", "Ti(N(CH3)2)2Cl2* is taken as it lands from the gas, with no full bond from its Ti to the slab. A form with one may be much lower, and may be the one in which it lands on another face.", "In RPBE the reactant lies above the free molecule at this structure, so barriers and rates from that state mean little there."], "run_times": ["a search for a fragment's layers with the learned potential PET-MAD (102 atoms): 2,171 s on 16 vCPUs (AMD EPYC).", "anneals by molecular dynamics, and relaxations with a learned potential, and not DFT (84 atoms): 143 s on one shared H100.", "relaxations with a learned potential, and not DFT (84 atoms): 1 s on one shared H100.", "rev-vdW-DF2 relaxation of a slab in our DFT code, 2 runs (84 atoms): 62 to 68 s each on 16 vCPUs (AMD EPYC).", "rev-vdW-DF2 single point on a slab in our DFT code, with a search for lower electronic states, 4 runs (84 to 105 atoms): 19 to 639 s each on 16 vCPUs (AMD EPYC, Intel Xeon).", "a search for a fragment's poses with the learned potential PET-MAD (105 atoms): 977 s on 16 vCPUs (AMD EPYC).", "a search for a step's saddles with the learned potential PET-MAD (105 atoms): 2,099 s on 16 vCPUs (AMD EPYC).", "rev-vdW-DF2 search for a saddle and its ends in our DFT code, with the learned potential PET-MAD choosing the steps (105 atoms): 767 s on 16 vCPUs (AMD EPYC).", "r²SCAN+rVV10 single point on a slab in our DFT code, with a search for lower electronic states, 2 runs (84 to 105 atoms): 252 to 553 s each on 16 vCPUs (Intel Xeon).", "optB88-vdW single point on a slab in our DFT code, with a search for lower electronic states, 2 runs (84 to 105 atoms): 43 to 48 s each on 16 vCPUs (AMD EPYC).", "RPBE single point on a slab in our DFT code, with a search for lower electronic states, 2 runs (84 to 105 atoms): 47 s each on 16 vCPUs (AMD EPYC, Intel Xeon).", "rev-vdW-DF2 force constants of an adsorbate by finite differences in our DFT code, 4 runs (105 atoms): 371 to 1,384 s each on 16 vCPUs (AMD EPYC, Intel Xeon)."]}